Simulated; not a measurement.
{"formula": "CaZrSi2O7", "space_group": "C2", "property": "vacancy", "of": {"defect": "O vacancy", "site": ["O", "2b", 0, 0.2338, 0.5], "charge": 0}, "method": {"name": "r²SCAN supercell, relaxed in a fixed cell", "program": "dft", "known_error": "In 25 pure metals the vacancy's energy was 0.3 eV from the measured one on average and up to 1.1 eV off, and O's in twelve oxides 0.8 eV and up to 1.9; no alloy or metallic compound was checked, and of magnetic compounds only two oxides, whose O vacancies were 0.3 and 0.9 eV too high."}, "notes": ["It is in a supercell of 88 atoms that repeats every 10.5 Å.", "In the compound the chemical potential of O is at most its element's, and wherever it is lower, the vacancy costs less by as much.", "Only the neutral defect was calculated, though in a crystal with a gap a charged one may cost less.", "An element's sites are numbered in the order in which the structure lists them.", "The remaining notes are on the crystal's structure and ground state.", "The gap in r²SCAN is typically 20 to 30% too narrow, by our tests."], "values": {"formation_energy_with_its_atom_put_in_its_element_eV": 6.01, "the_same_with_no_atom_moved_eV": 6.74, "element_as": "O₂ molecules", "change_of_net_moment_muB": 0.0}, "structure": {"cell": {"a": 6.855, "b": 8.675, "c": 4.69, "beta": 101.52}, "sites": [["Ca", "2a", 0, 0, 0], ["Zr", "2a", 0, 0.6084, 0], ["Si", "4c", 0.2132, 0.2858, 0.4186], ["O", "2b", 0, 0.2338, 0.5], ["O", "4c", 0.1247, 0.7929, 0.2802], ["O", "4c", 0.1909, 0.4469, 0.2366], ["O", "4c", 0.235, 0.6464, 0.7872]], "relaxed_in": "r²SCAN", "starting_structure": "a measured one from the Crystallography Open Database"}, "ground_state": {"method": "r²SCAN", "program": "dft", "energy_above_hull_meV_per_atom": 9, "magnetic_order": "none"}, "notes_on_the_results": {"notes": ["Of the sites that DFT relaxed, the cheapest is O1.", "Relaxing moves the nearest atoms: 2 Si by 0.28 Å inwards. The distances that shorten by 0.4 Å or more, to under 3.6 Å, are 1 Si–Si from 3.16 to 2.57 Å, 2 O–Si from 3.75 to 3.33 Å and 2 O–Si from 3.96 to 3.49 Å.", "The crystal's gap in r²SCAN is 5.37 eV, and the vacancy leaves 2.0 electrons in it, about 0.9 eV above the valence band.", "One Ca lies 7.0 Å away, about as far as the supercell reaches, yet its bond to one O, which is 5.7 Å from the defect, goes from 2.62 to 2.75 Å. So the distortion may be that of the defect and its copies together, and a lone one's may differ. A learned potential (PET-OMat) gave DFT its first guesses, and found no other low minimum by pushing the atoms around this vacancy. Also relaxed: O2, 0.23 eV higher (its largest move is Si's 0.22 Å and its highest filled level lies about 1.9 eV above the valence band); O4, 0.35 eV higher (its largest move is Si's 0.27 Å and its highest filled level lies about 1.9 eV above the valence band); O3, 0.41 eV higher (its largest move is Ca's 0.24 Å and its highest filled level lies about 1.9 eV above the valence band)."]}, "run_times": {"this_property": ["The learned potential PET-OMat, relaxations of a supercell with a vacancy (87 atoms, 4 defect positions): 83 s on 16 vCPUs (Intel Xeon).", "r²SCAN relaxation in a fixed cell, 5 runs (9 k-points): from 17 s (88 atoms, 5 steps) to 59 s (87 atoms, 6 steps) on 16 vCPUs, summing to 2.5 min.", "r²SCAN single point, 13 runs (87 atoms): from 11 s (9 k-points) to 56 s (9 k-points, spin-polarised) on 16 vCPUs, summing to 7.7 min.", "r²SCAN single point, 2 runs (11 atoms): 11 s (128 k-points) and 14 s (72 k-points) on 4 vCPUs (Intel Xeon).", "Together these used 3.1 vCPU-hours.", "Its runs, timed or not, include those on the perfect crystal, but not any shared ones behind its element's energy."]}}